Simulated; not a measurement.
{"formula": "Ca2Fe2O5", "space_group": "Pnma", "property": "the elastic constants, and the bulk, shear and Young's moduli", "method": {"name": "small strains, starting from the crystal as relaxed in LDA", "program": "our DFT code", "run_in": "LDA", "as_run": ["Our DFT code strained the relaxed crystal, in LDA."], "in_general": "The cell is strained slightly along each independent direction, its atoms are relaxed, and the elastic constants are read from the stresses, in the ground state's own method and magnetic order. The moduli are Hill's means for a dense polycrystal at 0 K. They say how a perfect crystal gives at first, and nothing of when it yields or breaks. Our DFT code, VASP or ABINIT gives the forces and stresses, and our own scripts fit the constants to them. Outside our DFT code they also relax the atoms, and they correct VASP's stress for its cutoff.", "caveats": ["The ground state's runs didn't search the filling of the open d or f shell, so a state of lower energy, perhaps with a gap, may have been missed."]}, "notes": ["Our DFT code strained the relaxed crystal, in LDA."], "values": {"bulk_modulus_in_GPa": 141, "shear_modulus_in_GPa": 63, "Young's_modulus_in_GPa": 165}, "structure": {"cell": {"a": 5.155, "b": 14.615, "c": 5.342}, "sites": [["Ca", "8d", 0.008, 0.1072, 0.4783], ["Fe", "4a", 0, 0, 0], ["Fe", "4c", 0.0535, 0.25, 0.9379], ["O", "4c", 0.4079, 0.25, 0.8811], ["O", "8d", 0.0163, 0.6363, 0.9424], ["O", "8d", 0.2476, 0.5116, 0.2526]], "relaxed_in": "LDA", "starting_structure": "a measured one from the Crystallography Open Database"}, "notes_on_the_results": {"notes": ["Elastic constants in GPa (atoms relaxed under strains of about 2%, x along a and y in the plane of a and b, averaged over magnetic domains): C₁₁ = 211, C₁₂ = 102, C₁₃ = 80.6, C₂₂ = 246, C₂₃ = 130, C₃₃ = 205, C₄₄ = 69.0, C₅₅ = 69.7, C₆₆ = 65.2.", "A polycrystal, by Hill's mean: bulk modulus 141 GPa, shear modulus 63.3 GPa, Young's modulus 165 GPa, Poisson's ratio 0.31."]}, "run_times": {"this_calculation": ["Our DFT code, LDA relaxation in a fixed cell for the elastic constants, 9 runs (36 atoms, 324 k-points, spin-polarised): from 11 min (3 steps) to 52 min (11 steps) on 16 vCPUs, summing to 4.6 h."]}}